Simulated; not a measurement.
{"formula": "ZrTiS6", "space_group": "Pm", "property": "refractive index and optical absorption", "method": {"name": "r²SCAN+rVV10 by independent particles, moved to HSE06's gap, without excitons, local fields, phonons or spin–orbit coupling", "program": "dft", "known_error": "In our tests on 54 crystals with direct gaps over 1.2 eV, it missed the refractive index measured below the gap by 3% on average, while Abbe numbers were about a quarter too high, and absorption near the edge was often only half the measured."}, "notes": ["Local fields would lower the index and the absorption most for light polarised perpendicular to its layers. In our tests on four layered semiconductors, that index less the one within the layers was 0.2 to 0.6 too high, so a large birefringence may be half the real one, and a small one many times too small or of the wrong sign.", "The onsets share the error of HSE06's gap. In our tests on 150 semiconductors to which it gave 1 to 4 eV, HSE06 missed the measured gap by 0.3 eV on average, and was up to about 1 eV too narrow in ionic ones.", "Coordinates of k are in the reciprocal axes of the conventional cell."], "caution": "The crystal's structure or ground state is in some doubt; see the notes after the results.", "values": {"refractive_index_at_long_wavelengths": 2.9, "electronic_permittivity": 8.4, "refractive_index_at_589_nm": 3.41, "refractive_index_at_589_nm_by_polarisation": {"perpendicular to the ab plane": 3.04, "along a": 3.27, "along b": 3.85}, "birefringence_at_long_wavelengths": 0.316, "birefringence_at_589_nm": 0.813, "abbe_number": null, "onset_of_direct_absorption_at_1_per_μm_eV": 1.68, "onset_above_band_gap_eV": 0.2, "onset_of_direct_absorption_at_10_per_μm_eV": 2.26, "direct_absorption_at_589_nm_per_μm": 3.2, "efficiency_of_an_ideal_solar_cell_0.5_μm_thick_by_direct_absorption_percent": 24.0}, "structure": {"cell": {"a": 5.079, "b": 3.523, "c": 8.921, "beta": 97.37}, "sites": [["Zr", "1a", 0, 0, 0], ["Ti", "1b", 0.4313, 0.5, 0.6927], ["S", "1a", 0.1923, 0, 0.528], ["S", "1a", 0.476, 0, 0.8923], ["S", "1a", 0.5917, 0, 0.5251], ["S", "1b", 0.248, 0.5, 0.1791], ["S", "1b", 0.8409, 0.5, 0.1833], ["S", "1b", 0.9517, 0.5, 0.7878]], "relaxed_in": "r²SCAN+rVV10", "starting_structure": "a calculated one from the Materials Project"}, "ground_state": {"method": "r²SCAN+rVV10", "program": "dft", "energy_above_hull_meV_per_atom": 17, "magnetic_order": "none"}, "notes_on_the_results": {"notes": ["Every transition is moved up by 0.62 eV, which makes the least direct gap 1.50 eV, as in HSE06. The band gap in HSE06 is 1.48 eV, and without phonons nothing is absorbed between the two.", "The transition across r²SCAN+rVV10's least direct gap, at the zone-boundary point k = (0, 0, 0.5), is weak: its Kane energy 2|p|²/m is 0.03 eV, as a mean over polarisations. The first transition at that point whose mean Kane energy is 1 eV or more lies 0.86 eV higher.", "Some polarisation reaches 1 per μm at 1.67 eV, and at 2.05 eV all of them do, a spread of 0.39 eV. The first polarisation lies along b and the last at 24° from c, 90° apart.", "Up to 9 eV, the mean ε₂, smoothed, has peaks of 3.2 at 2.4 eV, 11 at 4.2 eV and 13 at 5.8 eV.", "Light of 589 nm lies above the direct gap, so the index there is the real part of a complex one, which we haven't tested and which can change fast with the wavelength. The mean index doesn't rise from 656 nm to 486, where it is 3.20 and 3.19, so it has no Abbe number.", "Sunlight (AM1.5G) offers 29.6 mA/cm² above the band gap of 1.48 eV, of which a film 500 nm thick on a mirror, with no reflection at its front, absorbs 22.1. With only the radiative loss of a perfect absorber with that gap, a film's efficiency would be 24.0%.", "The remaining notes are on the crystal's structure and ground state.", "At its size, the gap in r²SCAN+rVV10 is typically 20 to 40% too narrow, by our tests, and can be under half the real one."]}, "run_times": {"this_property": ["HSE06 single point with band energies (8 atoms, 108 k-points, bands at 9 k-points): 25 s on 16 vCPUs (AMD EPYC).", "r²SCAN+rVV10 single point with independent-particle optics, 2 runs (8 atoms, 210 k-points): 27 s (1 k-point for the optics, 22 empty bands) and 8.1 min (42 empty bands) on 4 vCPUs (AMD EPYC).", "Together these used 41 vCPU-minutes."]}}